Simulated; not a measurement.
{"series": "Ions by the loss of Cl from BClIₙ, in the gas", "what_changes": "the number of I ligands, n", "about": "These values are gathered from the members' own records, and the series may have further members that aren't given here. A pair of members is compared in the methods that have both. The methods disagree on it if two put it in opposite orders, each by more than any stated margin, and it's otherwise too close to tell if one is within that margin. Signs are counted likewise. A percentage is null where the mean size is within the margin. Agreement between methods doesn't show that they're right.", "quantities": [{"quantity": "the threshold at 0 K of dissociative attachment, with the electron on what is lost, in eV", "methods_and_checks": ["A threshold is the least energy that an electron has to bring for the parts at rest, with no barrier or resonance calculated, and a negative one means that the step gives out energy. Single points in PySCF, in a triple-zeta basis with diffuse functions (quadruple zeta for CCSD(T)), on ωB97X-D3(BJ) structures, with a shared spin–orbit shift and, unless the value is vertical, zero-point energy. A member may never have been made. Each ion has the lowest form that any start reached. Other isomers weren't searched for, and may lie lower. Thresholds of attachment aren't checked against measurements."], "members": [{"member": "e⁻ + BCl → B + Cl⁻", "ωB97M-V": 1.75, "PBE0-D3(BJ)": 1.73, "r²SCAN-D4": 1.68, "B2GP-PLYP-D3(BJ)": 1.62, "CCSD(T)": 1.68}, {"member": "e⁻ + BClI → BI + Cl⁻", "ωB97M-V": 0.09, "PBE0-D3(BJ)": 0.48, "r²SCAN-D4": 0.53, "B2GP-PLYP-D3(BJ)": 0.28, "CCSD(T)": 0.03}, {"member": "e⁻ + BClI2 → BI2 + Cl⁻", "ωB97M-V": 1.47, "PBE0-D3(BJ)": 1.37, "r²SCAN-D4": 1.23, "B2GP-PLYP-D3(BJ)": 1.38, "CCSD(T)": 1.35}], "agreement": {"margin": 0.05, "all methods": {"on_each_member's_sign": {"agree": 2, "disagree": 0, "too_close_to_tell": 1}, "on_each_pair's_order": {"agree": 3, "disagree": 0}}, "PBE0-D3(BJ) against ωB97M-V": {"on_each_member's_sign": {"agree": 3, "disagree": 0}, "on_each_pair's_order": {"agree": 3, "disagree": 0}, "mean_difference": 0.09, "mean_absolute_difference_as_percent_of_the_mean_size": 15.4, "mean_absolute_difference_in_changes_between_members_as_percent_of_their_mean_size": 29.5}, "r²SCAN-D4 against ωB97M-V": {"on_each_member's_sign": {"agree": 3, "disagree": 0}, "on_each_pair's_order": {"agree": 3, "disagree": 0}, "mean_difference": 0.0433, "mean_absolute_difference_as_percent_of_the_mean_size": 22.7, "mean_absolute_difference_in_changes_between_members_as_percent_of_their_mean_size": 41.0}, "B2GP-PLYP-D3(BJ) against ωB97M-V": {"on_each_member's_sign": {"agree": 3, "disagree": 0}, "on_each_pair's_order": {"agree": 3, "disagree": 0}, "mean_difference": -0.01, "mean_absolute_difference_as_percent_of_the_mean_size": 12.4, "mean_absolute_difference_in_changes_between_members_as_percent_of_their_mean_size": 19.3}, "CCSD(T) against ωB97M-V": {"on_each_member's_sign": {"agree": 2, "disagree": 0, "too_close_to_tell": 1}, "on_each_pair's_order": {"agree": 3, "disagree": 0}, "mean_difference": -0.0833, "mean_absolute_difference_as_percent_of_the_mean_size": 7.6, "mean_absolute_difference_in_changes_between_members_as_percent_of_their_mean_size": 3.6}}}, {"quantity": "the threshold at 0 K of dissociative ionisation, in eV", "methods_and_checks": ["A threshold is the least energy that an electron has to bring for the parts at rest, with no barrier or resonance calculated, and a negative one means that the step gives out energy. Single points in PySCF, in a triple-zeta basis with diffuse functions (quadruple zeta for CCSD(T)), on ωB97X-D3(BJ) structures, with a shared spin–orbit shift and, unless the value is vertical, zero-point energy. A member may never have been made. Each ion has the lowest form that any start reached. Other isomers weren't searched for, and may lie lower. The check that follows covers only the members that are marked as within it. On 16 measured thresholds of dissociative ionisation (of halomethanes, three hydrides and three carbonyls), ωB97M-V is off by a mean of 0.25 eV (2.1%), which passes the limit of 3% that was set beforehand, as do its trends."], "members": [{"member": "e⁻ + BCl → B⁺ + Cl + 2 e⁻", "ωB97M-V": 13.59, "PBE0-D3(BJ)": 13.89, "r²SCAN-D4": 14.02, "B2GP-PLYP-D3(BJ)": 13.59, "CCSD(T)": 13.44}, {"member": "e⁻ + BClI → BI⁺ + Cl + 2 e⁻", "ωB97M-V": 12.95, "PBE0-D3(BJ)": 13.05, "r²SCAN-D4": 13.01, "B2GP-PLYP-D3(BJ)": 12.83, "CCSD(T)": 12.81}, {"member": "e⁻ + BClI2 → BI2⁺ + Cl + 2 e⁻", "ωB97M-V": 11.79, "PBE0-D3(BJ)": 11.78, "r²SCAN-D4": 11.71, "B2GP-PLYP-D3(BJ)": 11.61, "CCSD(T)": 11.67}], "agreement": {"margin": 0.05, "all methods": {"on_each_member's_sign": {"agree": 3, "disagree": 0}, "on_each_pair's_order": {"agree": 3, "disagree": 0}}, "PBE0-D3(BJ) against ωB97M-V": {"on_each_member's_sign": {"agree": 3, "disagree": 0}, "on_each_pair's_order": {"agree": 3, "disagree": 0}, "mean_difference": 0.13, "mean_absolute_difference_as_percent_of_the_mean_size": 1.1, "mean_absolute_difference_in_changes_between_members_as_percent_of_their_mean_size": 17.2}, "r²SCAN-D4 against ωB97M-V": {"on_each_member's_sign": {"agree": 3, "disagree": 0}, "on_each_pair's_order": {"agree": 3, "disagree": 0}, "mean_difference": 0.137, "mean_absolute_difference_as_percent_of_the_mean_size": 1.5, "mean_absolute_difference_in_changes_between_members_as_percent_of_their_mean_size": 28.3}, "B2GP-PLYP-D3(BJ) against ωB97M-V": {"on_each_member's_sign": {"agree": 3, "disagree": 0}, "on_each_pair's_order": {"agree": 3, "disagree": 0}, "mean_difference": -0.1, "mean_absolute_difference_as_percent_of_the_mean_size": 0.8, "mean_absolute_difference_in_changes_between_members_as_percent_of_their_mean_size": 10.0}, "CCSD(T) against ωB97M-V": {"on_each_member's_sign": {"agree": 3, "disagree": 0}, "on_each_pair's_order": {"agree": 3, "disagree": 0}, "mean_difference": -0.137, "mean_absolute_difference_as_percent_of_the_mean_size": 1.1, "mean_absolute_difference_in_changes_between_members_as_percent_of_their_mean_size": 1.7}}}, {"quantity": "the threshold at 0 K of dissociative attachment, with the electron on what remains, in eV", "methods_and_checks": ["A threshold is the least energy that an electron has to bring for the parts at rest, with no barrier or resonance calculated, and a negative one means that the step gives out energy. Single points in PySCF, in a triple-zeta basis with diffuse functions (quadruple zeta for CCSD(T)), on ωB97X-D3(BJ) structures, with a shared spin–orbit shift and, unless the value is vertical, zero-point energy. A member may never have been made. Each ion has the lowest form that any start reached. Other isomers weren't searched for, and may lie lower. Thresholds of attachment aren't checked against measurements."], "members": [{"member": "e⁻ + BCl → B⁻ + Cl", "ωB97M-V": 5.02, "PBE0-D3(BJ)": 4.78, "r²SCAN-D4": 4.68, "B2GP-PLYP-D3(BJ)": 4.91, "CCSD(T)": 4.95}, {"member": "e⁻ + BClI → BI⁻ + Cl", "ωB97M-V": 3.13, "PBE0-D3(BJ)": 3.26, "r²SCAN-D4": 3.31, "B2GP-PLYP-D3(BJ)": 3.2, "CCSD(T)": 3.0}, {"member": "e⁻ + BClI2 → BI2⁻ + Cl", "ωB97M-V": 3.1, "PBE0-D3(BJ)": 3.17, "r²SCAN-D4": 3.13, "B2GP-PLYP-D3(BJ)": 3.14, "CCSD(T)": 2.91}], "agreement": {"margin": 0.05, "all methods": {"on_each_member's_sign": {"agree": 3, "disagree": 0}, "on_each_pair's_order": {"agree": 2, "disagree": 0, "too_close_to_tell": 1}}, "PBE0-D3(BJ) against ωB97M-V": {"on_each_member's_sign": {"agree": 3, "disagree": 0}, "on_each_pair's_order": {"agree": 2, "disagree": 0, "too_close_to_tell": 1}, "mean_difference": -0.0133, "mean_absolute_difference_as_percent_of_the_mean_size": 3.9, "mean_absolute_difference_in_changes_between_members_as_percent_of_their_mean_size": 19.3}, "r²SCAN-D4 against ωB97M-V": {"on_each_member's_sign": {"agree": 3, "disagree": 0}, "on_each_pair's_order": {"agree": 2, "disagree": 0, "too_close_to_tell": 1}, "mean_difference": -0.0433, "mean_absolute_difference_as_percent_of_the_mean_size": 4.9, "mean_absolute_difference_in_changes_between_members_as_percent_of_their_mean_size": 27.1}, "B2GP-PLYP-D3(BJ) against ωB97M-V": {"on_each_member's_sign": {"agree": 3, "disagree": 0}, "on_each_pair's_order": {"agree": 2, "disagree": 0, "too_close_to_tell": 1}, "mean_difference": 0.0, "mean_absolute_difference_as_percent_of_the_mean_size": 2.0, "mean_absolute_difference_in_changes_between_members_as_percent_of_their_mean_size": 9.4}, "CCSD(T) against ωB97M-V": {"on_each_member's_sign": {"agree": 3, "disagree": 0}, "on_each_pair's_order": {"agree": 2, "disagree": 0, "too_close_to_tell": 1}, "mean_difference": -0.13, "mean_absolute_difference_as_percent_of_the_mean_size": 3.5, "mean_absolute_difference_in_changes_between_members_as_percent_of_their_mean_size": 6.3}}}]}